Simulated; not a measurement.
{"formula": "Y3Zn9Ga2", "space_group": "Immm", "property": "orbital make-up of the electronic states", "method": {"name": "r²SCAN, with Löwdin's projections of the states", "program": "our DFT code", "known_error": "In our tests on 61 crystals, our DFT code and VASP agreed within 0.05 eV on a centre and 1 point on a share nine times in ten, but another choice of orbitals often changes a share by 10 to 60% of itself, and typically moves a centre by 0.1 eV, or by 0.3 for an early metal's d and 0.7 for a metal's p."}, "notes": ["Our DFT code projects the states on free atoms' orbitals, made orthogonal by Löwdin's method, and our own script averages over energy, so counts and shares are approximate.", "A shell's centre is the mean energy of the middle 80% of its filled states, over all its element's atoms, and its marks are the means around their 10% and 90% points. Its count includes its share of the bonds, so a formally empty shell has one too.", "In our tests against measurement (in arXiv:1505.05245 and arXiv:2007.11150), r²SCAN put the d states of Zn and Cd 1.6 to 3.2 eV too high.", "Energies are from the Fermi level, and states are counted down to −17 eV. A shell may have gaps between its marks, so its centre is a mean and needn't be a level. Weight in a distant band can pull a mark far out, and the centre too.", "Densities of states are of both spins, and are converged to about 5%, except beside narrow peaks and in dips. Those at the Fermi level are averaged over about 0.1 eV, so beside a steep edge they take in its tail.", "The rest of the states lies in shells that aren't named, such as most elements' outer s, or in no orbital, as between the atoms. Most metals' empty p shells aren't projected on, so their neighbours' counts and shares take in part of that weight.", "The d shell of Y is wide enough to take in part of the neighbours' states, so its weight in the filled states and at the Fermi level can be too high."], "values": {"filled_shells": {"Y 4d": {"electrons_per_atom": 2.7, "centre_eV": -2.07, "lower_mark_eV": -6.4, "upper_mark_eV": -0.2}, "Zn 3d": {"electrons_per_atom": 9.9, "centre_eV": -7.46, "lower_mark_eV": -7.9, "upper_mark_eV": -7.0}, "Ga 4s": {"electrons_per_atom": 1.4, "centre_eV": -6.68, "lower_mark_eV": -9.3, "upper_mark_eV": -2.5}, "Ga 4p": {"electrons_per_atom": 3.3, "centre_eV": -3.0, "lower_mark_eV": -7.1, "upper_mark_eV": -0.6}}, "states_at_the_fermi_level_per_eV_per_atom": 0.4, "mean_states_per_eV_per_atom_in_ranges_from_the_fermi_level": {"−1.5 to 0 eV": 0.47, "−0.3 to 0 eV": 0.46, "0 to 0.3 eV": 0.37, "0 to 1.5 eV": 0.32}, "shares_at_the_fermi_level_percent": {"Y 4d": 53, "Ga 4p": 14, "Zn 3d": 2, "Ga 4s": 1, "the rest": 30}, "states_at_the_fermi_level_per_eV_per_atom_of_its_element": {"Y 4d": 0.97, "Zn 3d": 0.013, "Ga 4s": 0.031, "Ga 4p": 0.38}}, "structure": {"cell": {"a": 4.218, "b": 9.444, "c": 12.432}, "sites": [["Y", "2a", 0, 0, 0], ["Y", "4i", 0, 0, 0.3051], ["Zn", "2d", 0.5, 0, 0.5], ["Zn", "8l", 0, 0.2763, 0.141], ["Zn", "8l", 0, 0.3678, 0.3388], ["Ga", "4h", 0, 0.205, 0.5]], "relaxed_in": "r²SCAN", "starting_structure": "a calculated one from the Alexandria database"}, "ground_state": {"method": "r²SCAN", "program": "our DFT code", "energy_above_hull_meV_per_atom": 50, "magnetic_order": "none"}, "notes_on_the_results": {"notes": ["Within 1.5 eV of the Fermi level the density of states, per eV and atom and averaged over about 0.1 eV, is highest (0.53) at −0.70 eV. It stays above half of that from −2.53 to +1.18 eV, which reaches beyond those 1.5 eV. Within 1.5 eV of the Fermi level it is lowest (0.26) at +1.25 eV."]}, "run_times": {"this_property": ["Our DFT code, r²SCAN single point with density of states (14 atoms, 9×9×9 k-mesh, 17×17×17 k-mesh for the density of states): 1.9 min on 16 vCPUs (AMD EPYC)."]}}